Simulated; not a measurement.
{"property": "adsorption energy", "adsorbate": "S", "adsorbate_name": "sulfur atom", "adsorbate_formula": "S", "surface": "bare monoclinic HfO₂(-111)", "series": ["Adsorption of single atoms on bare monoclinic HfO₂(-111), changing the element", "Adsorption of S on bare oxides, changing the oxide", "Adsorption of S on monoclinic HfO₂(-111), changing how the surface is ended"], "definition": "The energy of the slab with one adsorbate, less those of the relaxed clean slab and the free adsorbate, so that a negative one means binding. It has no zero-point, thermal or spin–orbit term.", "method": "Plane-wave PAW DFT, with a dipole correction and Gaussian smearing of 0.01 eV, extrapolated to none. r²SCAN+rVV10 relaxed the slabs at a cutoff of 570 eV with the Γ point. rev-vdW-DF2, RPBE-D3, HSE06-D3 and ωB97M-V are self-consistent single points on those structures, at 510 eV (570 for ωB97M-V). D3 is the dftd3 library's, with zero damping for RPBE and Becke–Johnson damping for HSE06. The free adsorbate is in a box, at Γ. The DFT code's cutoffs are the middle of a smooth edge, and its single points have its search for lower electronic states. The slab's runs have no spin, and that with the adsorbate was tested for a magnetic state.", "slab": "The slab was cut from the bulk crystal, with 3 trilayers, of which the lowest is held. Its back is bare and relaxed. Its cell has 72 O and 36 Hf, and one adsorbate on one side, which is 0.76 per nm².", "search": "The learned potential PET-MAD with D3 proposed poses from 64 starts and 8 further moves. DFT took a few steps in 20 trials, starting with 0 or 2 unpaired electrons, and went on to relax 2. The search didn't look for reactions with the surface or for sites beneath it, which may lie lower. Starts were put in contact, so a barrier may lie between the gas and a structure here.", "known_errors": "Against 25 measured energies of small molecules on bare MgO, TiO₂ and ZnO, r²SCAN+rVV10 passed our check. It missed them by 0.12 eV on average (20% of their mean), always binding too strongly, and changes between like cases by 0.08 eV (23%). The other methods' errors in the energies were 9% in rev-vdW-DF2, 17% in RPBE-D3, 24% in HSE06-D3 and 19% in ωB97M-V. None of those adsorbates had S, so this case counts as unchecked. In 76 adsorptions of molecules on silicon and, less often, its oxide and nitride, mostly weak ones, the mean differences from our values corrected to CCSD(T) were 8% (0.05 eV) for r²SCAN+rVV10, 10% for rev-vdW-DF2, 12% for ωB97M-V, 15% for RPBE-D3 and 17% for HSE06-D3. In 70 random cases, two searches that were at least as thorough as this one differed by over 0.05 eV in five (by up to 1.2 eV, or about 50%), and in a sixth only one of them found a minimum with the molecule whole. So a lower structure is missed in a few per cent or more. In 25 cases, 1.3 to 2 times the area moved the energy by 0.02 eV on average (1%), and 0.19 at most. In 27 cases on nine crystalline faces, a slab half as thick again moved it by 0.01 eV on average (1%) and 0.08 at most, but on rutile TiO₂(110) the thickness moved it by up to 0.3 eV (12%).", "adsorption_energy_eV": {"r²SCAN+rVV10": -2.68, "rev-vdW-DF2": -2.64, "RPBE-D3": -2.32, "HSE06-D3": -2.76, "ωB97M-V": -2.58}, "in_r²SCAN+rVV10": {"geometry": {"about": "A bond here is a distance within 0.4 Å of the sum of two covalent radii, or 0.3 Å with H.", "binding": "It is bonded to 2 Hf and 1 O of the surface.", "bonds_to_the_surface": {"adsorbate S to surface Hf (which had bonds to 6 O)": {"ang": [2.6, 2.69], "bond_index_ICOBI": [0.52, 0.42]}, "adsorbate S to surface O (which had bonds to 3 Hf)": {"ang": [1.73], "bond_index_ICOBI": [0.84]}}, "height_of_its_lowest_S_over_the_outermost_O_ang": 0.79, "largest_move_in_the_slab_but_for_H_ang": {"O": 0.24}, "shortest_distance_to_its_periodic_images_ang": 11.87}, "parts_of_the_energy_eV": {"straining_the_slab": 0.71, "joining_the_two_in_those_shapes": -3.39}, "rVV10's_term_within_the_whole_eV": -0.19, "bader_charges_e": {"net_on_the_adsorbate's_atoms": -0.13, "at_its_closest_bonds_before_and_after": {"surface Hf (which had bonds to 6 O)": [2.69, 2.66], "surface O (which had bonds to 3 Hf)": [-1.39, -1.22]}}, "shift_of_the_vacuum_level_on_adsorption_eV": 0.06, "moments_muB": {"free_adsorbate": 2.0, "clean_slab": 0.0, "slab_with_the_adsorbate": 0.0, "of_which_on_the_adsorbate_by_hirshfeld": 0.0}, "vibrations": {"about": "Harmonic and unscaled. The slab is fixed but for atoms bonded to the adsorbate (unless 6.5 or more times as heavy as their partner), so some modes are partly the slab's. The zero-point change is with all of it fixed. The adsorbed list has only modes with over 12% of their kinetic energy on the adsorbate. Modes against the surface are rough, and those under 100 cm⁻¹ aren't listed.", "adsorbed_per_cm": [754], "change_of_zero_point_energy_on_adsorption_eV": 0.05}, "other_relaxed_structures": [{"binding": "It is bonded to 1 Hf and 1 O of the surface.", "closest_bonds": ["adsorbate S to surface Hf (which had bonds to 6 O), 2.68 Å", "adsorbate S to surface O (which had bonds to 2 Hf), 1.75 Å"], "energy_from_the_same_zero_eV": -2.3}], "structure": {"about": "In Å, from the slab's nearest atom, with z along the outward normal.", "cell_ang": [[11.87, 0.0, 0.0], [-4.945, 11.033, 0.0], [0.0, 0.0, 26.0]], "adsorbate": ["S -0.69 0.86 1.34"], "nearest_atoms_of_the_slab": ["O 0.00 0.00 0.00", "Hf -2.10 0.58 -0.83", "Hf 1.04 2.13 -0.30", "O -0.81 2.08 -1.57", "O 2.56 1.19 0.56", "O -0.10 3.99 0.07", "O -3.23 2.36 -0.73", "O -1.59 -1.43 -1.36", "Hf 0.47 -2.04 -0.64", "O -3.99 0.04 -0.41"]}}, "orbital_levels_from_the_vacuum_eV": {"about": "A thin slab's edges differ from a thick crystal's, and may be those of either face. An empty level within 1.2 eV of the vacuum is left out.", "r²SCAN+rVV10": {"clean_slab_over_the_whole_zone": {"highest_filled": -6.84, "lowest_empty": -2.36}, "free_adsorbate": {"highest_filled": -6.37, "lowest_empty": -5.07}, "clean_slab_on_the_mesh": {"highest_filled": -6.86, "lowest_empty": -2.3}, "with_the_adsorbate_on_the_mesh": {"highest_filled": -6.77, "lowest_empty": -2.93, "shares_of_those_on_the_adsorbate": [0.56, 0.53]}}, "HSE06": {"clean_slab_over_the_whole_zone": {"highest_filled": -7.52, "lowest_empty": -1.91}, "free_adsorbate": {"highest_filled": -7.0, "lowest_empty": -4.73}, "with_the_adsorbate_on_the_mesh": {"highest_filled": -7.33, "lowest_empty": -2.38, "shares_of_those_on_the_adsorbate": [0.6, 0.51]}}}, "runs_below": "They are those on the slab with its adsorbate, and any that ran out of memory. The references' had like inputs, and are left out with their warnings. The first steps were stopped after six on purpose, which the DFT code can call a failure.", "run_times": ["search for poses with the learned potential PET-MAD-S 1.6.0 and D3 (109 atoms): 603 s on 16 vCPUs (AMD EPYC).", "r²SCAN+rVV10 first steps from several poses in the DFT code, 5 runs (109 atoms): 746 to 968 s each on 8 vCPUs (Intel Xeon).", "r²SCAN+rVV10 forces at displaced structures, for vibrations, in the DFT code (109 atoms): 981 s on 8 vCPUs (AMD EPYC).", "r²SCAN+rVV10 single point, 2 runs (109 atoms): 535 to 1,386 s each on 8 vCPUs (Intel Xeon).", "rev-vdW-DF2 and RPBE single points (109 atoms): 36 s on 8 vCPUs (AMD EPYC).", "HSE06 single point (109 atoms): 861 s on 8 vCPUs (AMD EPYC).", "run in the DFT code that needed more memory: 1,320 s on 8 vCPUs (AMD EPYC).", "ωB97M-V single point (109 atoms): 1,964 s on 16 vCPUs (AMD EPYC)."]}